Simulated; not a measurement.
{"formula": "RbKNa2Br4", "space_group": "P2/m", "property": "spin–orbit splittings at the band edges", "method": {"name": "r²SCAN with spin–orbit coupling", "program": "dft", "known_error": "In our tests on 11 semiconductors with no atom heavier than tellurium, r²SCAN's split-off energies were typically 5% under the measured ones (in Carrier and Wei, arXiv:cond-mat/0403409), while its gaps are usually too narrow, and its spin splittings have had only one test against measurement (Sakano et al., arXiv:1205.3005)."}, "notes": ["The bands, and so the gap, were made self-consistent with spin–orbit coupling, with no atom moved.", "The crystal has an inversion, which with time reversal keeps every level twofold, so no band's spins are split.", "The remaining notes are on the crystal's structure and ground state.", "The gap of a halide in r²SCAN+rVV10 is typically 25 to 35% too narrow, by our tests."], "values": {"r²SCAN_gap_without_the_coupling_eV": 4.92, "r²SCAN_gap_with_the_coupling_eV": 4.77, "valence_top_at": "Γ", "conduction_bottom_at": "Γ", "valence_spin_splitting_meV": 0, "valence_spin_splitting_coefficient_α_eV_Å": 0, "conduction_spin_splitting_meV": 0, "conduction_spin_splitting_coefficient_α_eV_Å": 0}, "structure": {"cell": {"a": 7.656, "b": 4.412, "c": 7.822, "beta": 108.99}, "sites": [["Rb", "1a", 0, 0, 0], ["K", "1e", 0.5, 0.5, 0], ["Na", "1f", 0, 0.5, 0.5], ["Na", "1g", 0.5, 0, 0.5], ["Br", "2m", 0.2457, 0, 0.7198], ["Br", "2n", 0.2674, 0.5, 0.2851]], "relaxed_in": "r²SCAN+rVV10", "starting_structure": "a calculated one from the Alexandria database"}, "ground_state": {"method": "r²SCAN+rVV10", "program": "dft", "energy_above_hull_meV_per_atom": 24, "magnetic_order": "none"}, "notes_on_the_results": {"notes": ["Without the coupling, the valence edge at Γ has three levels within 23 meV. With it, the second pair of levels there lies 15 meV lower than the first, and the third 341 meV lower. The closest fit to one threefold level has a split-off energy of 334 meV. That doesn't count as a value, since without the coupling another level lies 312 meV lower, and the coupling here may be strong enough to mingle the two.", "Without the coupling, the conduction edge isn't a threefold level that lies clear of the other bands, so it gets no split-off energy."]}, "run_times": {"this_property": ["r²SCAN single point, 2 runs (8 atoms): 5 s (36 k-points) and 10 s (144 k-points) on 4 vCPUs (Intel Xeon).", "r²SCAN single point with band energies, 2 runs (8 atoms, 36 k-points): 4 s (bands at 5 k-points) and 9 s (bands at 108 k-points) on 4 vCPUs (Intel Xeon).", "r²SCAN+SOC single point with band energies (8 atoms, 36 k-points, with a search for the band edges over many further k-points): 3 s on 16 vCPUs (AMD EPYC).", "Together these used 2.7 vCPU-minutes."]}}